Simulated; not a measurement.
{"formula": "AgPtTeO6", "space_group": "C2/c", "property": "magnetic ground state among collinear orders", "method": {"name": "r²SCAN", "program": "dft", "known_error": "On insulators without a U in our tests, it told rightly whether a magnet has a net moment or is an antiferromagnet in 124 of 135, missed measured ordered moments by 0.4 μB on average, and gave an order to 9 of 22 that really have none. Its competing phases and elements may have used one too. Put on one zero, their energies agreed within 0.13 meV per atom in nine of ten, but about one magnetic run in fifty ended in another state."}, "notes": ["The moments are spins alone, and a site's is that within a sphere whose radius is about 0.4 of its atom's shortest bond.", "A label such as O2 counts that element's sites, in the structure's order.", "The values with spin–orbit coupling rest on a further run, with no atom moved and the spins started along c. All the others leave it out."], "caution": "Some of these results are doubtful; see the notes after them.", "structure": {"cell": {"a": 5.298, "b": 8.891, "c": 9.653, "beta": 95.99}, "sites": [["Ag", "4a", 0, 0, 0], ["Pt", "4e", 0, 0.3301, 0.25], ["Te", "4e", 0, 0.6638, 0.25], ["O", "8f", 0.118, 0.4991, 0.6407], ["O", "8f", 0.1608, 0.1855, 0.6392], ["O", "8f", 0.1728, 0.1797, 0.1353]], "relaxed_in": "r²SCAN", "starting_structure": "a calculated one from the Alexandria database"}, "values": {"magnetic_order": "antiferromagnetic", "kind_of_order_is_decided_in_this_method": true, "net_moment_μB_per_formula_unit": 0.0, "site_moments_μB": {"Ag": [0.37, -0.37], "O2": [0.06, -0.06], "O3": [0.07, -0.07]}, "with_spin_orbit": {"sizes_of_spin_moments_μB": {"Ag": 0.37}}, "without_it_on_the_same_k_points": {"sizes_of_spin_moments_μB": {"Ag": 0.38}}, "list_of_orders": [{"order": "the ground state's order (spins opposed in all of the Ag–Ag pairs at 4.83 Å and none at 5.18 Å)", "energy_meV_per_magnetic_atom": -9.0}, {"order": "spins opposed in all of the Ag–Ag pairs at 4.83 Å and all at 5.18 Å", "energy_meV_per_magnetic_atom": -7.9}, {"order": "spins opposed in none of the Ag–Ag pairs at 4.83 Å and half at 5.18 Å", "energy_meV_per_magnetic_atom": -7.5}, {"order": "parallel spins", "energy_meV_per_magnetic_atom": 0}]}, "ground_state": {"method": "r²SCAN", "program": "dft", "energy_above_hull_meV_per_atom": 0}, "notes_on_the_results": {"notes": ["By their coarse meshes of k-points, the list's energies can be several meV off.", "The crystal's relaxation began in space group P-31c with 18 atoms in the primitive cell, and didn't keep that symmetry.", "Spins are opposed in all of the Ag–Ag pairs at 4.83 Å and in none at 5.17 Å. The spins form alternating (001) layers, 4.8 Å apart.", "This is the lowest state found from 18 collinear starts. The list's distances and energies, per Ag, are from rougher runs with fewer k-points, on one structure close to the final one. With the two compared states relaxed and with the full k-points, this state lies 11.4 meV per Ag below parallel spins. The list leaves out further states, from +1.5 up.", "The starting structure's symmetry leaves electrons in a partly filled degenerate level, so strains that split it were tried too, and led to this state. Parallel spins weren't found with the same distortion, so the small difference between the two may hold more than a coupling of the spins.", "Without a U, the gap in r²SCAN of a compound with moments on an open d shell can be several times too narrow."]}}